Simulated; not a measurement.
{"series": "Ions by the loss of Cl from SnF₃₋ₙClₙ, in the gas", "what_changes": "the number of F ligands that Cl replaces, n", "about": "These values are gathered from the members' own records, and the series may have further members that aren't given here. A pair of members is compared in the methods that have both. The methods disagree on it if two put it in opposite orders, each by more than any stated margin, and it's otherwise too close to tell if one is within that margin. Signs are counted likewise. A percentage is null where the mean size is within the margin. Agreement between methods doesn't show that they're right.", "quantities": [{"quantity": "the threshold at 0 K of dissociative attachment, with the electron on what is lost, in eV", "methods_and_checks": ["A threshold is the least energy that an electron has to bring for the parts at rest, with no barrier or resonance calculated, and a negative one means that the step gives out energy. Single points in PySCF, in a triple-zeta basis with diffuse functions (quadruple zeta for CCSD(T)), on ωB97X-D3(BJ) structures, with a shared spin–orbit shift and, unless the value is vertical, zero-point energy. A member may never have been made. Each ion has the lowest form that any start reached. Other isomers weren't searched for, and may lie lower. Thresholds of attachment aren't checked against measurements."], "members": [{"member": "e⁻ + SnF2Cl → SnF2 + Cl⁻", "ωB97M-V": -2.03, "PBE0-D3(BJ)": -1.87, "r²SCAN-D4": -1.8, "B2GP-PLYP-D3(BJ)": -2.05, "CCSD(T)": -2.03}, {"member": "e⁻ + SnFCl2 → SnFCl + Cl⁻", "ωB97M-V": -1.87, "PBE0-D3(BJ)": -1.72, "r²SCAN-D4": -1.66, "B2GP-PLYP-D3(BJ)": -1.89, "CCSD(T)": -1.88}, {"member": "e⁻ + SnCl3 → SnCl2 + Cl⁻", "ωB97M-V": -1.74, "PBE0-D3(BJ)": -1.61, "r²SCAN-D4": -1.56, "B2GP-PLYP-D3(BJ)": -1.77, "CCSD(T)": -1.76}], "agreement": {"margin": 0.05, "all methods": {"on_each_member's_sign": {"agree": 3, "disagree": 0}, "on_each_pair's_order": {"agree": 3, "disagree": 0}}, "PBE0-D3(BJ) against ωB97M-V": {"on_each_member's_sign": {"agree": 3, "disagree": 0}, "on_each_pair's_order": {"agree": 3, "disagree": 0}, "mean_difference": 0.147, "mean_absolute_difference_as_percent_of_the_mean_size": 7.8, "mean_absolute_difference_in_changes_between_members_as_percent_of_their_mean_size": 10.3}, "r²SCAN-D4 against ωB97M-V": {"on_each_member's_sign": {"agree": 3, "disagree": 0}, "on_each_pair's_order": {"agree": 3, "disagree": 0}, "mean_difference": 0.207, "mean_absolute_difference_as_percent_of_the_mean_size": 11.0, "mean_absolute_difference_in_changes_between_members_as_percent_of_their_mean_size": 17.2}, "B2GP-PLYP-D3(BJ) against ωB97M-V": {"on_each_member's_sign": {"agree": 3, "disagree": 0}, "on_each_pair's_order": {"agree": 3, "disagree": 0}, "mean_difference": -0.0233, "mean_absolute_difference_as_percent_of_the_mean_size": 1.2, "mean_absolute_difference_in_changes_between_members_as_percent_of_their_mean_size": 3.4}, "CCSD(T) against ωB97M-V": {"on_each_member's_sign": {"agree": 3, "disagree": 0}, "on_each_pair's_order": {"agree": 3, "disagree": 0}, "mean_difference": -0.01, "mean_absolute_difference_as_percent_of_the_mean_size": 0.5, "mean_absolute_difference_in_changes_between_members_as_percent_of_their_mean_size": 6.9}}}, {"quantity": "the threshold at 0 K of dissociative ionisation, in eV", "methods_and_checks": ["A threshold is the least energy that an electron has to bring for the parts at rest, with no barrier or resonance calculated, and a negative one means that the step gives out energy. Single points in PySCF, in a triple-zeta basis with diffuse functions (quadruple zeta for CCSD(T)), on ωB97X-D3(BJ) structures, with a shared spin–orbit shift and, unless the value is vertical, zero-point energy. A member may never have been made. Each ion has the lowest form that any start reached. Other isomers weren't searched for, and may lie lower. The check that follows covers only the members that are marked as within it. On 16 measured thresholds of dissociative ionisation (of halomethanes, three hydrides and three carbonyls), ωB97M-V is off by a mean of 0.25 eV (2.1%), which passes the limit of 3% that was set beforehand, as do its trends."], "members": [{"member": "e⁻ + SnF2Cl → SnF2⁺ + Cl + 2 e⁻", "ωB97M-V": 12.61, "PBE0-D3(BJ)": 12.6, "r²SCAN-D4": 12.66, "B2GP-PLYP-D3(BJ)": 12.59, "CCSD(T)": 12.65}, {"member": "e⁻ + SnFCl2 → SnFCl⁺ + Cl + 2 e⁻", "ωB97M-V": 12.14, "PBE0-D3(BJ)": 12.12, "r²SCAN-D4": 12.19, "B2GP-PLYP-D3(BJ)": 12.08, "CCSD(T)": 12.14}, {"member": "e⁻ + SnCl3 → SnCl2⁺ + Cl + 2 e⁻", "ωB97M-V": 11.79, "PBE0-D3(BJ)": 11.76, "r²SCAN-D4": 11.83, "B2GP-PLYP-D3(BJ)": 11.71, "CCSD(T)": 11.77}], "agreement": {"margin": 0.05, "all methods": {"on_each_member's_sign": {"agree": 3, "disagree": 0}, "on_each_pair's_order": {"agree": 3, "disagree": 0}}, "PBE0-D3(BJ) against ωB97M-V": {"on_each_member's_sign": {"agree": 3, "disagree": 0}, "on_each_pair's_order": {"agree": 3, "disagree": 0}, "mean_difference": -0.02, "mean_absolute_difference_as_percent_of_the_mean_size": 0.2, "mean_absolute_difference_in_changes_between_members_as_percent_of_their_mean_size": 2.4}, "r²SCAN-D4 against ωB97M-V": {"on_each_member's_sign": {"agree": 3, "disagree": 0}, "on_each_pair's_order": {"agree": 3, "disagree": 0}, "mean_difference": 0.0467, "mean_absolute_difference_as_percent_of_the_mean_size": 0.4, "mean_absolute_difference_in_changes_between_members_as_percent_of_their_mean_size": 1.2}, "B2GP-PLYP-D3(BJ) against ωB97M-V": {"on_each_member's_sign": {"agree": 3, "disagree": 0}, "on_each_pair's_order": {"agree": 3, "disagree": 0}, "mean_difference": -0.0533, "mean_absolute_difference_as_percent_of_the_mean_size": 0.4, "mean_absolute_difference_in_changes_between_members_as_percent_of_their_mean_size": 7.3}, "CCSD(T) against ωB97M-V": {"on_each_member's_sign": {"agree": 3, "disagree": 0}, "on_each_pair's_order": {"agree": 3, "disagree": 0}, "mean_difference": 0.00667, "mean_absolute_difference_as_percent_of_the_mean_size": 0.2, "mean_absolute_difference_in_changes_between_members_as_percent_of_their_mean_size": 7.3}}}, {"quantity": "the threshold at 0 K of dissociative attachment, with the electron on what remains, in eV", "methods_and_checks": ["A threshold is the least energy that an electron has to bring for the parts at rest, with no barrier or resonance calculated, and a negative one means that the step gives out energy. Single points in PySCF, in a triple-zeta basis with diffuse functions (quadruple zeta for CCSD(T)), on ωB97X-D3(BJ) structures, with a shared spin–orbit shift and, unless the value is vertical, zero-point energy. A member may never have been made. Each ion has the lowest form that any start reached. Other isomers weren't searched for, and may lie lower. Thresholds of attachment aren't checked against measurements."], "members": [{"member": "e⁻ + SnF2Cl → SnF2⁻ + Cl", "ωB97M-V": 0.5, "PBE0-D3(BJ)": 0.53, "r²SCAN-D4": 0.62, "B2GP-PLYP-D3(BJ)": 0.41, "CCSD(T)": 0.44}, {"member": "e⁻ + SnFCl2 → SnFCl⁻ + Cl", "ωB97M-V": 0.37, "PBE0-D3(BJ)": 0.41, "r²SCAN-D4": 0.49, "B2GP-PLYP-D3(BJ)": 0.3, "CCSD(T)": 0.31}, {"member": "e⁻ + SnCl3 → SnCl2⁻ + Cl", "ωB97M-V": 0.25, "PBE0-D3(BJ)": 0.3, "r²SCAN-D4": 0.36, "B2GP-PLYP-D3(BJ)": 0.18, "CCSD(T)": 0.19}], "agreement": {"margin": 0.05, "all methods": {"on_each_member's_sign": {"agree": 3, "disagree": 0}, "on_each_pair's_order": {"agree": 3, "disagree": 0}}, "PBE0-D3(BJ) against ωB97M-V": {"on_each_member's_sign": {"agree": 3, "disagree": 0}, "on_each_pair's_order": {"agree": 3, "disagree": 0}, "mean_difference": 0.04, "mean_absolute_difference_as_percent_of_the_mean_size": 10.7, "mean_absolute_difference_in_changes_between_members_as_percent_of_their_mean_size": 8.0}, "r²SCAN-D4 against ωB97M-V": {"on_each_member's_sign": {"agree": 3, "disagree": 0}, "on_each_pair's_order": {"agree": 3, "disagree": 0}, "mean_difference": 0.117, "mean_absolute_difference_as_percent_of_the_mean_size": 31.2, "mean_absolute_difference_in_changes_between_members_as_percent_of_their_mean_size": 4.0}, "B2GP-PLYP-D3(BJ) against ωB97M-V": {"on_each_member's_sign": {"agree": 3, "disagree": 0}, "on_each_pair's_order": {"agree": 3, "disagree": 0}, "mean_difference": -0.0767, "mean_absolute_difference_as_percent_of_the_mean_size": 20.5, "mean_absolute_difference_in_changes_between_members_as_percent_of_their_mean_size": 8.0}, "CCSD(T) against ωB97M-V": {"on_each_member's_sign": {"agree": 3, "disagree": 0}, "on_each_pair's_order": {"agree": 3, "disagree": 0}, "mean_difference": -0.06, "mean_absolute_difference_as_percent_of_the_mean_size": 16.1, "mean_absolute_difference_in_changes_between_members_as_percent_of_their_mean_size": 0.0}}}]}